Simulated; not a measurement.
{"formula": "Y5Cu4Au", "space_group": "P4/mmm", "property": "electric field gradients and quadrupole couplings", "method": {"name": "r²SCAN", "program": "dft", "known_error": "These runs use's own PAW data, which differ from the ground state's."}, "notes": ["The gradients are for atoms at rest. Vzz is the tensor's principal value of largest size. A coupling is the size of eQVzz/h, for the isotope's tabulated quadrupole moment Q (Stone, IAEA, INDC(NDS)-0833, 2021). A site's number counts its element's sites in the structure's order.", "Spin–orbit coupling is left out, which can move the gradients at and beside Au. In our tests it moved some heavy elements' by next to nothing, and Bi's in Bi₂Se₃ by over half."], "caution": "Some of these results are doubtful; see the notes after them.", "values": {"sites": {"Y1": {"Vzz_1e21_V_per_m2": 0.58, "asymmetry": 0.0}, "Y2": {"Vzz_1e21_V_per_m2": 0.47, "asymmetry": 0.0}, "Y3": {"Vzz_1e21_V_per_m2": -0.11, "asymmetry": 0.0}, "Cu1": {"Vzz_1e21_V_per_m2": null}, "Cu2": {"Vzz_1e21_V_per_m2": 0.66, "asymmetry": 0.0, "isotope": "63Cu", "quadrupole_coupling_size_MHz": 3.51, "highest_NQR_line_MHz": 1.76}, "Au": {"Vzz_1e21_V_per_m2": -7.76, "asymmetry": 0.0, "Vzz_axis": "along c", "isotope": "197Au", "quadrupole_coupling_size_MHz": 103, "highest_NQR_line_MHz": 51.3}}}, "structure": {"cell": {"a": 3.493, "c": 17.43}, "sites": [["Y", "1a", 0, 0, 0], ["Y", "2g", 0, 0, 0.1975], ["Y", "2g", 0, 0, 0.3947], ["Cu", "2h", 0.5, 0.5, 0.0982], ["Cu", "2h", 0.5, 0.5, 0.2953], ["Au", "1d", 0.5, 0.5, 0.5]], "relaxed_in": "r²SCAN", "starting_structure": "a calculated one from the Alexandria database"}, "ground_state": {"method": "r²SCAN", "program": "dft", "energy_above_hull_meV_per_atom": 27, "magnetic_order": "none"}, "notes_on_the_results": {"notes": ["In 10²¹ V/m², Vzz comes out as −0.18 (asymmetry 0.00) at Cu1. That isn't given as a value, since it changes much with the k-points.", "By Löwdin's projections in the DFT code, Au's d orbitals hold 9.59 electrons, and dxy + dx²−y² − (dxz + dyz)/2 − dz² is +0.02, with z along the axis of Vzz. These counts move charge from anions to cations, so they compare only between sites with like neighbours, and to about 0.03 electron. A positive imbalance makes Vzz more positive, but uneven p orbitals, which aren't counted, often outweigh it.", "The gradient at Au is less sure than the known error says. Those of linear gold(I) were 11 to 38% too small, and those of square-planar gold(III) up to 1.9 mm/s off, most of all where the measured one is near zero.", "At Y1, Y2, Y3 and Cu2, a coarser mesh of k-points may change the gradient by up to a quarter, or by 0.04 × 10²¹ V/m² where it is small."]}, "run_times": {"this_property": ["r²SCAN single point with electric field gradients (10 atoms, 1,944 k-points): 1.9 min on 4 vCPUs (Intel Xeon).", "r²SCAN single point with electric field gradients on a coarser k-mesh as a check (10 atoms, 900 k-points): 31 s on 4 vCPUs (Intel Xeon).", "r²SCAN single point (10 atoms, 392 k-points): 40 s on 4 vCPUs (AMD EPYC).", "Together these used 12 vCPU-minutes."]}}